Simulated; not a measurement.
{"formula": "CsErCdTe3", "space_group": "Cmcm", "property": "point defect", "of": {"defect": "interstitial H"}, "method": {"name": "r²SCAN+rVV10 supercell at one k-point, searched from several starting structures in PBEsol, corrected for its size, and set against HSE06's band edges", "program": "VASP 6.6.1, with our DFT code for the band edges and the permittivity, and pydefect 0.10.1 for the correction", "known_error": "Hydrogen's levels were 0.07 eV from measured ones on average in eight semiconductors; formation energies were 0.5 eV off for Schottky and Frenkel pairs, nearly all in halides, and a like calculation of neutral oxygen vacancies was 0.8 eV off."}, "notes": ["Charges from +1 to −1 were calculated, in a supercell of 48 atoms whose images lie 10.7 Å apart. There, at one mean-value k-point, away from Γ, VASP relaxed eleven defect structures with PBEsol, and then, with r²SCAN+rVV10, the best at each charge that the defect held. A relaxation stops, often at its first step in the second functional, once it is predicted to gain under 4 meV more in the first or 8 meV in the second, and that gain is counted. One that runs out of steps may have up to 50 meV left. The size correction (after Kumagai and Oba) uses a static permittivity of 7.3 to 14.3 by axis.", "H₂ is taken as no richer than at 1000 K and 1 bar, and all else is at 0 K.", "Only its likeliest places were calculated, so a lower one may have been missed. Only the nearest neighbours are listed, so longer bonds may be left out.", "The remaining notes are on the crystal's structure and ground state.", "Er is calculated as trivalent, with its 4f electrons held in the core, so their moment and levels are left out. Its PAW file is pslibrary's, regenerated with an added f projector that was set by agreement with VASP.", "The gap in r²SCAN+rVV10 is typically 20 to 30% too narrow, by our tests.", "With spin–orbit coupling a gap in r²SCAN+rVV10 is usually too narrow, so it needn't be nearer the real one than the gap without.", "The ground state's values with spin–orbit coupling are our DFT code's without it, plus the changes that VASP finds in r²SCAN, since our DFT code can't add it with our PAW files that hold 4f electrons in the core."], "caution": "Some of these results are doubtful; see the notes after them.", "values": {"host_band_gap_eV": 2.2, "stable_charges": [1, -1], "further_charges_may_be_stable": true, "transition_levels": [{"charges": "+1/-1", "above_valence_band_eV": 0.94, "below_conduction_band_eV": 1.26}], "formation_energy_with_fermi_level_at_valence_band_top_eV": {"+1": 1.04, "-1": 2.92}, "formation_energy_with_fermi_level_in_mid_gap_eV": 1.82, "growth_for_these_energies": {"favours_the_defect": "most", "chemical_potentials_from_elements_at_0_K_eV": {"H": -0.71}, "in_equilibrium_with": ["H₂ gas at 1000 K and 1 bar"]}}, "structure": {"cell": {"a": 4.465, "b": 16.732, "c": 11.707}, "sites": [["Cs", "4c", 0, 0.2511, 0.25], ["Er", "4a", 0, 0, 0], ["Cd", "4c", 0, 0.5416, 0.25], ["Te", "4c", 0, 0.9362, 0.25], ["Te", "8f", 0, 0.3762, 0.5435]], "relaxed_in": "r²SCAN+rVV10", "starting_structure": "a measured one from the Crystallography Open Database"}, "ground_state": {"method": "r²SCAN+rVV10", "program": "our DFT code", "energy_above_hull_meV_per_atom": 0, "magnetic_order_without_4f_moments": "none"}, "notes_on_the_results": {"notes": ["Aligned by the mean electrostatic potential, HSE06's valence-band top lies 0.21 eV below r²SCAN+rVV10's, and its conduction-band bottom 0.15 eV above r²SCAN+rVV10's, whose gap is 1.84 eV with the supercell's settings. These values leave out spin–orbit coupling, which narrows the ground state's gap by 0.26 eV. The 4f electrons of Er are held in the core, so any band edge, level or trapping that they would bring is left out. Unless it is said below, a deep level stays put while those edges move, so its depth changes by that edge's shift.", "The level (+1/−1) is where those two charges cross, but the charge 0 may be stable between them, since the search for a trapped hole found only one that has at most a quarter of its orbital on any one atom, and whose depth this method can't give. Such a carrier can still be a small polaron that one atom shares with its neighbours. By r²SCAN or r²SCAN+rVV10, with the self-interaction taken out, most that we examined had over two thirds of their orbital on seven atoms. The charge of +1 may not be stable at all, since the state at a charge of 0 may lie lower.", "At a charge of +1, it has 1 Te at 1.68 Å. At a charge of −1, it has 1 Er at 2.02 Å, 2 Cd at 2.17 to 2.52 Å and 1 Cs at 2.89 Å.", "These further numbers aren't settled. A state at a charge of 0 isn't counted, since a carrier might trap itself more deeply. If it is counted, then by r²SCAN+rVV10's own states, at +1, 0 and −1, the metastable (0/−1) lies 0.63 eV above the valence-band top. At a charge of 0 the search for a trapped hole found one that is bound by 0.71 eV, but only 25% of it lies on its leading atom. The distortion that traps the hole costs 0.89 eV, so that its light would peak at 0.60 eV.", "The remaining notes are on the crystal's structure and ground state.", "The ground state's band edges weren't searched for again with spin–orbit coupling, so its gap with that may be too wide."]}, "run_times": {"this_property": ["Our DFT code, r²SCAN single point, 2 runs (12 atoms): 7 s (24 k-points) and 13 s (120 k-points) on 4 vCPUs (AMD EPYC).", "Our DFT code, r²SCAN single point with band energies (12 atoms, 24 k-points, bands at 48 k-points): 9 s on 16 vCPUs (AMD EPYC).", "Our DFT code, r²SCAN single point with band energies, 2 runs (12 atoms): 7 s (24 k-points, bands at 8 k-points) and 11 s (81 k-points, bands at 4 k-points) on 4 vCPUs (AMD EPYC).", "Our DFT code, HSE06 single point with band energies (12 atoms, 24 k-points, bands at 1 k-point): 2.1 min on 16 vCPUs (Intel Xeon).", "Our DFT code, r²SCAN DFPT Γ-point phonons, permittivity and Born charges with their ground state (12 atoms, 48 k-points, 256-point k-mesh for the field's response in a reduced basis): 13 min on 16 vCPUs (Intel Xeon).", "pydefect, finite-size charge corrections, 17 runs: 2 to 4 s each on 4 vCPUs (AMD EPYC), summing to 48 s.", "Its runs, timed or not, include those on the perfect crystal, and any on an element, but not those behind its hull of competing phases."]}}